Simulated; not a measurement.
{"formula": "HgCrO4", "space_group": "Cmcm", "property": "relaxed structure and formation energy", "method": {"name": "r²SCAN", "program": "dft", "known_error": "On oxides and halides in our tests, it missed measured formation enthalpies by 0.07 eV per atom and volumes by 1% on average. Its competing phases and elements may have used any of our builds. Put on one zero, their energies agreed within 0.13 meV per atom in nine of ten, but about one magnetic run in fifty ended in another state."}, "notes": ["A learned potential took the relaxation's first steps, and DFT finished it. No distortion of lower symmetry was looked for, except any that an order of spins or orbitals brings, so the crystal may be unstable against one.", "The values with spin–orbit coupling rest on a further run, with no atom moved. All the others leave it out.", "The hull is built from a list of measured and predicted phases of these elements, in the same method. Most of those were relaxed by a learned potential and then loosely by DFT, which in a few left the potential's cell as it was.", "In our tests the cohesive energies of 22 transition metals missed by 0.4 eV per atom on average, and a compound carries its elements' errors in proportion.", "A label such as O1 counts that element's sites, in the structure's order.", "The gap in r²SCAN is typically 20 to 30% too narrow, by our tests."], "structure": {"cell": {"a": 5.734, "b": 8.803, "c": 7.135}, "sites": [["Hg", "4a", 0, 0, 0], ["Cr", "4c", 0, 0.3624, 0.25], ["O", "8f", 0, 0.2583, 0.0637], ["O", "8g", 0.2403, 0.4716, 0.25]], "relaxed_in": "r²SCAN", "before_relaxation": {"source": "a calculated one from the Materials Project", "space_group": "Cmcm", "cell": {"a": 5.756, "b": 8.771, "c": 7.153}, "sites": [["Hg", "4a", 0, 0, 0], ["Cr", "4c", 0, 0.3639, 0.25], ["O", "8f", 0, 0.2591, 0.0627], ["O", "8g", 0.2399, 0.4737, 0.25]]}}, "values": {"formation_energy_eV_per_atom": -1.32, "energy_above_hull_meV_per_atom": 0, "cohesive_energy_eV_per_atom": 3.87, "band_gap_eV": 1.76, "gap_is_direct": true, "least_direct_gap_eV": 1.76, "density_g_per_cm3": 5.84, "volume_Å3_per_atom": 15.01, "magnetic_order": "none", "formation_energy_with_spin_orbit_eV_per_atom": -1.314, "band_gap_with_spin_orbit_eV": 1.72, "least_direct_gap_with_spin_orbit_eV": 1.72, "dimensions_of_bonding": 3, "is_polar": false, "nearest_neighbours_Å": {"Cr–O": 1.61, "Hg–O": 2.32}, "neighbours": {"Hg": "6 O (2 at 2.32 and 4 at 2.34 Å) [HgO₆ octahedron, angles 79 to 101°]", "Cr": "4 O (2 at 1.61 and 2 at 1.68 Å) [CrO₄ tetrahedron]", "O1": "1 Cr at 1.61 Å and 1 Hg at 2.32 Å (Cr–O–Hg 136°)", "O2": "1 Cr at 1.68 Å and 2 Hg at 2.34 Å"}, "shortest_distances_of_other_pairs_Å": {"Hg–Hg": 3.57, "Hg–Cr": 3.59}, "lowest_mixture_of_other_formulas": [{"formula": "HgCr2O7", "space_group": "P3_2", "share_of_atoms": 0.667, "formation_energy_eV_per_atom": -1.455, "structure_is_from": "the Materials Project"}, {"formula": "Hg3CrO6", "space_group": "P-1", "share_of_atoms": 0.333, "formation_energy_eV_per_atom": -0.991, "structure_is_from": "our own calculations"}], "energy_above_that_mixture_meV_per_atom": -20}, "measured": ["Measured on HgCrO4 (monoclinic): density 6.06 g/cm³ (298 K)."], "notes_on_the_results": {"notes": ["Through its 6 O, Hg shares edges with 2 Hg, and corners with 6 Cr. Through its 4 O, Cr shares corners with 6 Hg.", "The formation energy is relative to solid Hg, antiferromagnetic bcc Cr and O₂ molecules.", "Another structure of this formula, one from the Materials Project in space group P2_1/c, lies 4 meV per atom below the crystal, which counts as a tie, and its volume is about 4% smaller.", "The relaxed crystal is itself among the listed phases, one from the Materials Project, and the Materials Project or the COD lists a sample in its space group.", "No moments survive from a start with parallel spins.", "The band gap is direct, at the zone-boundary point k = (0, 1, 0). Here k is in the reciprocal axes of the conventional cell."]}, "run_times": {"relaxation_and_ground_state": ["r²SCAN single point, 3 runs (12 atoms): from 7 s (45 k-points) to 26 s (48 k-points, spin-polarised) on 4 vCPUs, summing to 56 s.", "r²SCAN relaxation (12 atoms, 48 k-points, 8 steps): 21 s on 4 vCPUs (Intel Xeon Platinum 8488C).", "r²SCAN single point with band energies, 2 runs (12 atoms, 48 k-points): 6 s (bands at 4 k-points) and 10 s (bands at 77 k-points) on 4 vCPUs (Intel Xeon).", "r²SCAN+SOC single point with band energies (12 atoms, 45 k-points, bands at 10 k-points): 23 s on 4 vCPUs (Intel Xeon Platinum 8488C).", "Together these used 7.7 vCPU-minutes."]}}